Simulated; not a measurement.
{"formula": "Pd2PtAu9", "space_group": "P4/mmm", "property": "plasma frequency and Fermi velocity", "method": {"name": "r²SCAN", "program": "The DFT code and BoltzTraP2 26.3.1", "known_error": "In our tests on 28 metals, its plasma frequencies missed the measured ones by 13% in the median and were mostly too high, most of all in the magnets Fe and FeSn, at 1.7 and 2.6 times the measured."}, "notes": ["BoltzTraP2 interpolated the bands from 270 irreducible k-points. The sums over the Fermi surface are at 300 K, without spin–orbit coupling. The plasma frequency is Drude's, unscreened. All electrons are taken to have one mean free path λ, which isn't calculated. Correlations that make electrons heavier are left out."], "values": {"plasma_frequency_eV": 6.74, "rms_fermi_velocity_1e5_m_per_s": 9.47, "resistivity_times_mean_free_path_1e-16_ohm_m2": 10.8, "lowest_plasma_frequency_eV": 6.63, "highest_plasma_frequency_eV": 6.96, "resistivity_times_mean_free_path_along_best_axis_1e-16_ohm_m2": 9.96, "resistivity_times_mean_free_path_along_worst_axis_1e-16_ohm_m2": 11.3}, "structure": {"cell": {"a": 4.069, "c": 12.221}, "sites": [["Pd", "2g", 0, 0, 0.3333], ["Pt", "1a", 0, 0, 0], ["Au", "1c", 0.5, 0.5, 0], ["Au", "2e", 0, 0.5, 0.5], ["Au", "2h", 0.5, 0.5, 0.3339], ["Au", "4i", 0, 0.5, 0.1673]], "relaxed_in": "r²SCAN", "starting_structure": "a calculated one from the Alexandria database"}, "ground_state": {"method": "r²SCAN", "program": "dft", "energy_above_hull_meV_per_atom": 16, "magnetic_order": "none"}, "notes_on_the_results": {"notes": ["The plasma frequency is 6.63 eV in the ab plane and 6.96 along c, with a root mean square of 6.74. On their own k-mesh, these sums have 0.33 states per eV and atom at the Fermi level.", "The resistivity times λ is 11.3 × 10⁻¹⁶ Ω m² in the ab plane and 9.96 along c, with a harmonic mean of 10.8."]}, "run_times": {"this_property": ["r²SCAN single point with band energies (12 atoms, 256 k-points, bands at 50 k-points): 49 s on 4 vCPUs (Intel Xeon).", "r²SCAN single point with band energies, 4 runs (12 atoms, 256 k-points): from 10 s (bands at 112 k-points) to 47 s (bands at 320 k-points) on 16 vCPUs, summing to 98 s.", "BoltzTraP2, band interpolation and Boltzmann transport, 3 runs (12 atoms, 8 bands): from 18 s (270 irreducible k-points) to 22 s (50 irreducible k-points) on 4 vCPUs (AMD EPYC), summing to 59 s.", "Together these used 33 vCPU-minutes."]}}